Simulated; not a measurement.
{"formula": "CuSCN", "space_group": "Pbca", "property": "relaxed structure and ground state", "method": {"name": "r²SCAN", "program": "ABINIT 10.8.3", "in_general": "The crystal is relaxed with density functional theory in ABINIT, a plane-wave PAW code, using r²SCAN, a meta-GGA functional, with spin. DFT starts from a learned potential's guess (PET-MAD or PET-OMat) where that lies near the starting structure, and from the starting structure too where the guess goes far. A few collinear magnetic orders are tried wherever a moment survives, and the relaxation keeps the starting symmetry unless such an order lowers it. All this is at 0 K, for perfectly ordered crystals, without zero-point energy, spin–orbit coupling, a Hubbard U or long-range dispersion forces. ABINIT's PAW files are the JTH set, which was made with PBE.", "caveats": ["With this program's PAW files, the formation energies of some oxides, nitrides and fluorides lay 0.04 to 0.07 eV per atom from another program's in tests."]}, "structure": {"cell": {"a": 6.618, "b": 10.965, "c": 7.164}, "sites": [["Cu", "8c", 0.1444, 0.1861, 0.1512], ["C", "8c", 0.1389, 0.5761, 0.7921], ["N", "8c", 0.1225, 0.0214, 0.2291], ["S", "8c", 0.167, 0.7153, 0.8791]], "relaxed_in": "r²SCAN", "starting_structure": "a calculated one from the Materials Project", "before_relaxation": {"space_group": "Pbca", "cell": {"a": 6.659, "b": 11.005, "c": 7.223}, "sites": [["Cu", "8c", 0.1363, 0.1841, 0.1561], ["C", "8c", 0.1397, 0.5782, 0.7954], ["N", "8c", 0.118, 0.0194, 0.2319], ["S", "8c", 0.1738, 0.7165, 0.8825]]}}, "values": {"volume_Å3_per_atom": 16.25, "density_g_per_cm3": 3.11, "formation_energy_eV_per_atom": 0.135, "band_gap_eV": 2.6, "least_direct_gap_eV": 2.68, "magnetic_order": "none"}, "notes_on_the_results": {"notes": ["Relaxed CuSCN: space group Pbca, 32 atoms in the primitive cell, 16.25 Å³ per atom, 3.11 g/cm³", "Neighbours: Cu has 1 N at 1.90 Å and 3 S (1 at 2.32 and 2 at 2.34 Å) [CuNS₃ tetrahedron, angles 104 to 115°]. C has 1 N at 1.17 Å and 1 S at 1.66 Å (N–C–S 179°). N has 1 C at 1.17 Å and 1 Cu at 1.90 Å (C–N–Cu 169°). S has 1 C at 1.66 Å and 3 Cu (1 at 2.32 and 2 at 2.34 Å). The shortest Cu–Cu distance is 3.60 Å.", "Formation energy: 0.135 eV per atom, from fcc Cu (space group Fm-3m), graphite (space group P6_3/mmc), N₂ molecules and orthorhombic S₈ (space group Fddd).", "Magnetism: no moments survive from a start with parallel spins.", "Band gap (r²SCAN): 2.60 eV, indirect, from Γ to a point near k = (0, 0.5, 0.41). The least direct gap is 2.68 eV, at Γ. Here k is in the reciprocal axes of the conventional cell."]}, "run_times": {"this_calculation": ["The learned potential PET-MAD, first guess at the structure, which DFT may not use (32 atoms): 11 s on 4 vCPUs (Intel Xeon).", "ABINIT, r²SCAN single point, 2 runs (32 atoms): 12 min (36 k-points) and 15 min (12 k-points, spin-polarised, light settings) on 16 vCPUs (AMD EPYC).", "The learned potential PET-OMat, finite-difference Hessian to precondition DFT's relaxation (32 atoms): 9 s on 4 vCPUs (Intel Xeon).", "ABINIT, r²SCAN relaxation (32 atoms, 12 k-points, 7 steps): 1.7 h on 16 vCPUs (AMD EPYC).", "ABINIT, r²SCAN single point with band energies (32 atoms, 24 k-points, bands at 74 k-points): 31 min on 16 vCPUs (AMD EPYC).", "Together these used 42 vCPU-hours."]}}